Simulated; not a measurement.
{"formula": "CeIrSi2", "space_group": "Cmcm", "property": "plasma frequency and Fermi velocity", "method": {"name": "r²SCAN", "program": "The DFT code and BoltzTraP2 26.3.1", "known_error": "In our tests on 28 metals, its plasma frequencies missed the measured ones by 13% in the median and were mostly too high, most of all in the magnets Fe and FeSn, at 1.7 and 2.6 times the measured."}, "notes": ["BoltzTraP2 interpolated the bands from 1600 irreducible k-points. The sums over the Fermi surface are at 300 K, without spin–orbit coupling. The plasma frequency is Drude's, unscreened. All electrons are taken to have one mean free path λ, which isn't calculated. Correlations that make electrons heavier are left out.", "These are the figures of the magnetic order that is given, and can change much with that order.", "Where Ce's 4f states lie at the Fermi level, their correlation can make the real velocity and plasma frequency far lower.", "The remaining notes are on the crystal's structure and ground state.", "r²SCAN leaves the 4f electron of trivalent Ce at the Fermi level, which can make an insulator a metal. A partly filled 4f shell has several states in r²SCAN, and a calculation can end in one that is up to 0.1 eV per atom above the lowest.", "r²SCAN can give a metal moments that are too large, or that the real one lacks, and can choose the wrong order."], "caution": "The crystal's structure or ground state is in some doubt; see the notes after the results.", "values": {"plasma_frequency_eV": 2.69, "rms_fermi_velocity_1e5_m_per_s": 2.39, "resistivity_times_mean_free_path_1e-16_ohm_m2": 19.0, "lowest_plasma_frequency_eV": 1.54, "highest_plasma_frequency_eV": 3.2, "resistivity_times_mean_free_path_along_best_axis_1e-16_ohm_m2": 14.2, "resistivity_times_mean_free_path_along_worst_axis_1e-16_ohm_m2": 44.5}, "structure": {"cell": {"a": 4.221, "b": 16.814, "c": 4.188}, "sites": [["Ce", "4c", 0, 0.1068, 0.25], ["Ir", "4c", 0, 0.3222, 0.25], ["Si", "4c", 0, 0.4625, 0.25], ["Si", "4c", 0, 0.7503, 0.25]], "relaxed_in": "r²SCAN", "starting_structure": "a calculated one from the Materials Project"}, "ground_state": {"method": "r²SCAN", "program": "dft", "energy_above_hull_meV_per_atom": 8, "magnetic_order": "antiferromagnetic"}, "notes_on_the_results": {"notes": ["The plasma frequency is 3.20 eV along a, 3.01 along c and 1.54 along b, with a root mean square of 2.69. On their own k-mesh, these sums have 0.90 states per eV and atom at the Fermi level.", "The resistivity times λ is 14.2 × 10⁻¹⁶ Ω m² along a, 15.5 along c and 44.5 along b, with a harmonic mean of 19.0.", "The remaining notes are on the crystal's structure and ground state.", "A further run with spin–orbit coupling ended with markedly other moments than the ground state's, which may or may not be the coupling's doing."]}, "run_times": {"this_property": ["r²SCAN single point with band energies, 8 runs (8 atoms, 576 k-points, spin-polarised): from 2.1 min (bands at 102 k-points) to 2.8 min (bands at 600 k-points) on 16 vCPUs (AMD EPYC), summing to 19 min.", "BoltzTraP2, band interpolation and Boltzmann transport, 4 runs (8 atoms, 16 bands): from 5 s (102 irreducible k-points) to 17 s (1,600 irreducible k-points) on 4 vCPUs (Intel Xeon), summing to 36 s.", "Together these used 5.2 vCPU-hours."]}}